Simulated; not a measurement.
{"formula": "BaGa2As2", "space_group": "P2_1/c", "property": "electric field gradients and quadrupole couplings", "method": {"name": "r²SCAN+rVV10", "program": "dft", "known_error": "In our tests on 74 crystals, 83 quadrupole couplings of various elements lay typically 10% from the measured ones, and within 25% four times in five, though small ones can be far off."}, "notes": ["The gradients are for atoms at rest. Vzz is the tensor's principal value of largest size. A coupling is the size of eQVzz/h, for the isotope's tabulated quadrupole moment Q (Stone, IAEA, INDC(NDS)-0833, 2021). A site's number counts its element's sites in the structure's order.", "The remaining notes are on the crystal's structure and ground state.", "The gap in r²SCAN+rVV10 is typically 20 to 30% too narrow, by our tests."], "caution": "Some of these results are doubtful; see the notes after them.", "structure": {"cell": {"a": 7.475, "b": 9.888, "c": 7.627, "beta": 115.39}, "sites": [["Ba", "4e", 0.0867, 0.1009, 0.2808], ["Ga", "4e", 0.4378, 0.0137, 0.7593], ["Ga", "4e", 0.4446, 0.7101, 0.8691], ["As", "4e", 0.2351, 0.6805, 0.0488], ["As", "4e", 0.2881, 0.1106, 0.9695]], "relaxed_in": "r²SCAN+rVV10", "starting_structure": "a measured one from the Crystallography Open Database"}, "values": {"sites": {"Ba": {"Vzz_1e21_V_per_m2": -2.75, "asymmetry": 0.78, "isotope": "137Ba", "quadrupole_coupling_size_MHz": 15.7, "highest_NQR_line_MHz": 8.61}, "Ga1": {"Vzz_1e21_V_per_m2": -4.64, "asymmetry": 0.06, "isotope": "69Ga", "quadrupole_coupling_size_MHz": 19.2, "highest_NQR_line_MHz": 9.6}, "Ga2": {"Vzz_1e21_V_per_m2": -4.9, "asymmetry": 0.25, "isotope": "69Ga", "quadrupole_coupling_size_MHz": 20.2, "highest_NQR_line_MHz": 10.2}, "As1": {"Vzz_1e21_V_per_m2": 6.12, "asymmetry": 0.6, "Vzz_axis": "at 36° to its shortest bond (to Ga)", "isotope": "75As", "quadrupole_coupling_size_MHz": 46.0, "highest_NQR_line_MHz": 24.3}, "As2": {"Vzz_1e21_V_per_m2": -5.31, "asymmetry": 0.89, "Vzz_axis": "at 42° to its shortest bond (to Ga)", "isotope": "75As", "quadrupole_coupling_size_MHz": 40.0, "highest_NQR_line_MHz": 22.4}}}, "ground_state": {"method": "r²SCAN+rVV10", "program": "dft", "energy_above_hull_meV_per_atom": 0, "magnetic_order": "none"}, "notes_on_the_results": {"notes": ["By Löwdin's projections, As1's p orbital along the axis of Vzz holds 1.17 electrons, and the two across it 1.29 each on average; As2's p orbital along the axis of Vzz holds 1.31 electrons, and the two across it 1.23 each on average. These counts move charge from anions to cations, so they compare only between sites with like neighbours, and to about 0.03 electron. In our tests an imbalance of under 0.2 electron followed the gradient poorly.", "Where the asymmetry is near 1, Vzz's sign and axis say little.", "The remaining notes are on the crystal's structure and ground state.", "Learned potentials relaxed some other structures of this formula and put them higher, and DFT didn't calculate them, so one may still be lower."]}, "run_times": {"this_property": ["r²SCAN+rVV10 single point with electric field gradients (20 atoms, 90 k-points): 20 s on 16 vCPUs (AMD EPYC).", "r²SCAN+rVV10 single point (20 atoms, 90 k-points): 28 s on 16 vCPUs (AMD EPYC).", "Together these used 13 vCPU-minutes."]}}